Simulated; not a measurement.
{"formula": "LaTaO4", "space_group": "P2_1/c", "property": "point defect", "of": {"defect": "Ta on La's site"}, "method": {"name": "r²SCAN supercell at one k-point, searched from several starting structures in PBEsol, relaxed in VASP, given its energies by single points in our DFT code, corrected for its size, and set against HSE06's band edges", "program": "VASP 6.6.1 for the supercells' structures, with our DFT code for their energies, our DFT code for the band edges and the permittivity, and pydefect 0.10.1 for the correction", "known_error": "This sort of defect wasn't checked systematically, but donors' levels deeper than 0.1 eV were 0.4 eV from measured ones on average, and anion vacancies' 0.6 eV; formation energies were 0.5 eV off for Schottky and Frenkel pairs, nearly all in halides, and a like calculation of neutral oxygen vacancies was 0.8 eV off. All those tests but the oxygen vacancies' had VASP's energies for the supercells, and not our DFT code's. The cells weren't relaxed again in our DFT code, which would usually change the energies only slightly. A capture's relaxation and emission peak are more sensitive to that."}, "notes": ["Charges from +2 to 0 were calculated, in a supercell of 48 atoms whose images lie 9.5 Å apart. There, at one mean-value k-point, away from Γ, VASP relaxed twelve defect structures with PBEsol, and then, with r²SCAN, the best at each charge that the defect held. A relaxation stops, often at its first step in the second functional, once it is predicted to gain under 4 meV more in the first or 8 meV in the second, and that gain is counted. One that runs out of steps may have up to 50 meV left. The size correction (after Kumagai and Oba) uses a static permittivity of 28 to 120 by axis.", "Where Ta has a partly filled d or f shell, its levels are less sure, since r²SCAN misplaces such a shell.", "Each charge's spin was chosen at a k-point that splits degenerate levels, and in PBEsol unless another came close there, so a higher one may be the true one. Only the nearest neighbours are listed, so longer bonds may be left out. In such a compound of Ta, HSE06's gap may be too wide as well as too narrow, and the levels' depths err with it. The edges' error also passes into the formation energies of charged states, and of those with a shallow or localised carrier.", "The remaining notes are on the crystal's structure and ground state.", "In a wide-gap oxide of Ti, V, Nb, Ta, Mo or W, the gap in r²SCAN is typically 0 to 15% below the measured edge of absorption, by our tests."], "caution": "Some of these results are doubtful; see the notes after them.", "structure": {"cell": {"a": 7.67, "b": 5.576, "c": 7.822, "beta": 101.4}, "sites": [["La", "4e", 0.1552, 0.2275, 0.4027], ["Ta", "4e", 0.3329, 0.7344, 0.197], ["O", "4e", 0.1183, 0.5171, 0.1686], ["O", "4e", 0.1649, -0.01, 0.1368], ["O", "4e", 0.332, 0.6662, 0.9479], ["O", "4e", 0.4474, 0.083, 0.7894]], "relaxed_in": "r²SCAN", "starting_structure": "a measured one from the Crystallography Open Database"}, "values": {"host_band_gap_eV": 5.03, "stable_charges": [2, 1, 0], "further_charges_may_be_stable": true, "transition_levels": [{"charges": "+2/+1", "above_valence_band_eV": 4.33, "below_conduction_band_eV": 0.7, "kind": "electron localised at the defect"}, {"charges": "+1/0", "above_valence_band_eV": null, "below_conduction_band_eV": null}], "formation_energy_with_fermi_level_at_valence_band_top_eV": {"+2": -6.72, "+1": -2.39, "0": null}, "formation_energy_with_fermi_level_in_mid_gap_eV": -1.69, "growth_for_these_energies": {"favours_the_defect": "most", "chemical_potentials_from_elements_at_0_K_eV": {"Ta": 0.0, "La": -3.55}, "in_equilibrium_with": ["elemental Ta", "solid LaTa₃O₉ (structure by analogy)"]}, "opposite_growth": {"chemical_potentials_from_elements_at_0_K_eV": {"Ta": -8.89, "La": -7.84}, "in_equilibrium_with": ["O₂ gas at 1000 K and 1 bar", "solid La₃TaO₇ from the Materials Project"], "adds_to_formation_energy_eV": 4.59}, "unpaired_electrons": {"+2": 0, "+1": 1}, "capture_of_a_carrier": {"charge_before": 1, "captures": "hole", "zero_phonon_line_eV": 4.33, "relaxation_energy_eV": 0.88, "mean_phonon_energy_meV": 72, "huang_rhys_factor": 12.2, "classical_barrier_to_nonradiative_capture_eV": 3.36, "emission_peak_if_radiative_eV": 3.45, "emission_width_at_300_K_eV": 0.63}}, "ground_state": {"method": "r²SCAN", "program": "our DFT code", "energy_above_hull_meV_per_atom": 0, "magnetic_order": "none"}, "notes_on_the_results": {"notes": ["Aligned by the mean electrostatic potential, HSE06's valence-band top lies 0.71 eV below r²SCAN's, and its conduction-band bottom 0.35 eV above r²SCAN's, whose gap is 3.97 eV with the supercell's settings. These values leave out spin–orbit coupling, which narrows the ground state's gap by 0.05 eV. Unless it is said below, a deep level stays put while those edges move, so its depth changes by that edge's shift.", "The formation energies and levels are from single points in our DFT code with r²SCAN, at the same k-point, on the structures that VASP relaxed: the perfect cell's and the defect's at charges of +2, +1 and 0, and also as the trapped electron distorts it. The elements' energies are our DFT code's too, as the chemical potentials are. The structures, the spins, the orbitals that decide which states count, the band masses and the relaxation that follows a capture are VASP's. So are r²SCAN's own gap and band edges above, and the energy by which the perfect crystal traps a carrier, which therefore compares only roughly with the energies here.", "At the level (+2/+1) the electron is localised on a single Ta (one with 6 O neighbours). Its energy is taken from the orbital that it fills, in the distorted cell with that orbital empty, since r²SCAN would spread it out, and moves with the conduction-band bottom from r²SCAN to HSE06. The level (+1/0) isn't given: a further electron may well be held like the one before it, but this method can't show how deeply. It isn't known whether the defect can turn negative.", "At a charge of +2, it has 6 O at 1.97 to 2.06 Å, where La had 8 O at 2.37 to 2.82 Å (of which 2 O are now 3.48 to 3.55 Å away), and lies 0.6 Å off the site, and 2 O atoms have moved 0.6 to 0.8 Å towards the defect's site. At a charge of +1 the defect has the localised electron. 71% of its orbital is on one Ta. The Ta's 6 bonds to O, of 1.97 to 2.06 Å, change by between −0.02 and +0.17 Å.", "At a charge of +1 the defect can capture a hole from the valence-band top, which frees 4.33 eV. The atoms then move, by 2.0 amu^½ Å in mass-weighted distance, and give 0.88 eV to phonons, so the emission peaks at 3.45 eV. Of that relaxation, 0.42 eV is the correction for the cell's size, mostly for the ions' polarisation beyond it. The motion and its forces are only those within the cell. By the forces that set off that motion, the phonons' mean energy is 72 meV, and so the Huang–Rhys factor is 12. That makes the band 0.60 eV wide at half its height in the cold, and 0.63 eV at 300 K. The two states' parabolas cross 3.4 eV up, which is the classical barrier to capture without light. Any error in HSE06's gap passes into these energies. Stiff modes rule the phonons' mean energy, so the Huang–Rhys factor is a lower bound. This isn't the light of a transition within Ta's own d or f shells, which wasn't calculated. The hole is taken from its band's edge, though by this method it first traps itself in this crystal, by 0.70 eV, which would lower the zero-phonon line by as much. In our tests in GaN, this method's emission peaks were 0.15 to 0.9 eV too low.", "These further numbers aren't settled. A state at a charge of 0 isn't counted, since this method can't put a further, loosely held electron on the same footing as the trapped first one. If it is counted, then by r²SCAN's own states, at +2, +1 and 0, without the trapped one, the metastable (+1/0) lies 0.33 eV below the conduction-band bottom, and (+2/0) lies 0.28 eV below the conduction-band bottom. A carrier in a wide orbital is counted from its band edge there, and moves with it from r²SCAN to HSE06. The energy of so spread an electron depends on the cell. At its one k-point, the perfect crystal's lowest empty level lies 0.08 eV above the conduction-band bottom.", "These numbers aren't settled, and are only for information. With the Fermi level at the valence-band top, the formation energy came out at 2.63 eV or less at a charge of 0. A bound isn't a run's energy, but that of the next charge with a weakly bound carrier added.", "O₂ is taken as no richer than at 1000 K and 1 bar, and all else is at 0 K. With the Fermi level less than 3.36 eV above the valence-band top its energy is below zero, so it would form until it had pushed the Fermi level back."]}, "run_times": {"this_property": ["Our DFT code, r²SCAN single point, 6 runs: from 9 s (24 atoms, 32 k-points) to 35 s (48 atoms, 1 k-point, spin-polarised, charged cell) on 4 vCPUs, summing to 2.2 min.", "Our DFT code, HSE06 single point with band energies (24 atoms, 18 k-points, bands at 5 k-points): 2.4 min on 16 vCPUs (AMD EPYC).", "Our DFT code, r²SCAN single point with band energies, 2 runs (24 atoms, 54 k-points): 18 s (bands at 4 k-points) and 23 s (bands at 12 k-points) on 4 vCPUs (Intel Xeon).", "Our DFT code, r²SCAN DFPT Γ-point phonons, permittivity and Born charges with their ground state (24 atoms, 32 k-points, further k-points of its own for the field's response): 7.3 min on 4 vCPUs (Intel Xeon Platinum 8488C).", "Our DFT code, r²SCAN DFPT Γ-point phonons with their ground state (24 atoms, 120 k-points): 90 s on 16 vCPUs (AMD EPYC).", "pydefect, finite-size charge corrections, 21 runs: 2 to 3 s each on 4 vCPUs (AMD EPYC), summing to 51 s.", "Its runs, timed or not, include those on the perfect crystal, and any on an element, but not those behind its hull of competing phases."]}}